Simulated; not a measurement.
{"material": "amorphous Dy₀.₇Ge₀.₃O₁.₆₅ on 4H-SiC", "family": "amorphous insulators on GaN and silicon carbide", "design": {"channel": "4H-SiC", "host": "Dy", "guest": "Ge", "share": 0.3, "nitrogen": 0}, "what": "one periodic stack of amorphous Dy₀.₇Ge₀.₃O₁.₆₅ and 4H-SiC(0001), with two interfaces", "formula": "Dy26C120Ge11H24O73Si120", "method": "Quenched from the melt with the learned potential PET-MAD, and partly relaxed in r²SCAN (our DFT code) with the channel's inner planes held. The barriers use this stack's line-up, HSE06 edges for the channel, and dielectric-dependent PBE0 edges for the vibrating glass. The channel is two mirrored halves, whose backs are capped with hydrogen and face each other across a gap.", "check_against_measurements": {"summary": "Barriers for holes were compared with 18 photoemission values from three groups, mostly of simple oxides on GaN. A change of insulator within one group's values was 0.63 eV off, against 1.03 eV for predicting no change, but among the metal oxides alone it was hardly better than predicting no change. Barriers for electrons failed the same check (1.6 eV off, no better than no change), and oxynitrides, the interface's own dipole and the other properties are unchecked.", "properties": {"barrier for holes": {"bar": "missed, with an error in a change of 0.63 eV, where 0.5 was allowed and predicting no change gives 1.03", "least_change_taken_as_resolved": "0.65 eV"}}, "failed": {"barrier for electrons": "an error in a change of 1.63 eV, against a bar of 0.50 and 1.60 for predicting no change"}}, "known_limit": "Against 12 measured cases on GaN and SiC, ten of this method's conduction edges were within about 0.8 eV, as often high as low. MgO's was about 3 eV too low, and that of an oxide of Al and Ti 1.5 eV too high. So a change in the barrier for electrons between insulators was no better than predicting none. Where our DFT code holds a lanthanide's 4f shell in the core, it uses pslibrary's PAW files with an added f projector. That projector was set by agreement with VASP, so a repeat in VASP isn't wholly independent.", "caveats": ["The learned potential treated Dy as Y. DFT has Dy with its 4f shell in the core, so the edges leave out any 4f levels.", "By our own rule, a cell is partly crystallised if its cations' strongest Bragg peak is over half a perfect crystal's. Glassy ones have 0.15 to 0.4 of it, and some lie between.", "The hybrid's gaps of these glasses can miss those of real films by about 2 eV either way. Silica's is 9.9 eV against a measured 8.9 (Afanas'ev and Stesmans, 2000), and MgO's barriers on GaN are 2.3 eV for holes and 0.1 for electrons, against a measured 1.2 and 2.8 (Supardan and colleagues, 2019)."], "quench_ps": 13.8, "partly_crystallised": false, "strongest_bragg_peak_of_the_cations": 0.357, "barriers_ev": {"electrons": 0.005, "holes": 2.574}, "r2scan_gap_at_one_k_point_ev": 0.073, "largest_force_left_ev_angstrom": 0.266, "structure_from_learned_potential": {"lattice_angstrom": [[9.228, 5.328, 0.0], [-9.228, 5.328, 0.0], [0.0, 0.0, 45.669]], "sites_fractional": [["Si", 0.0008, 0.4977, 0.5995], ["Si", 0.156, 0.8286, 0.5999], ["Si", 0.9977, 0.0029, 0.6007], ["Si", 0.1634, 0.3285, 0.5995], ["Si", 0.3304, 0.6696, 0.6016], ["Si", 0.3337, 0.1643, 0.6005], ["Si", 0.4983, 0.504, 0.6006], ["Si", 0.667, 0.8335, 0.5976], ["Si", 0.4947, 0.9992, 0.6022], ["Si", 0.6704, 0.3424, 0.6009], ["Si", 0.8295, 0.6713, 0.5984], ["Si", 0.827, 0.1678, 0.6011], ["C", 0.1649, 0.6663, 0.586], ["C", 0.3289, 0.9954, 0.5867], ["C", 0.1668, 0.165, 0.5859], ["C", 0.3303, 0.5014, 0.5872], ["C", 0.4981, 0.8346, 0.5872], ["C", 0.5, 0.3367, 0.5873], ["C", 0.6625, 0.6656, 0.5845], ["C", 0.832, 0.0037, 0.586], ["C", 0.6612, 0.1685, 0.5873], ["C", 0.8362, 0.5052, 0.5861], ["C", 0.9956, 0.8363, 0.5856], ["C", 0.9965, 0.3299, 0.586], ["Si", 0.1666, 0.6666, 0.5451], ["Si", 0.3328, 0.999, 0.5454], ["Si", 0.1667, 0.166, 0.5451], ["Si", 0.3329, 0.5005, 0.5455], ["Si", 0.499, 0.8337, 0.5454], ["Si", 0.5, 0.334, 0.5456], ["Si", 0.6657, 0.666, 0.5442], ["Si", 0.8336, 0.0013, 0.545], ["Si", 0.6652, 0.1667, 0.5457], ["Si", 0.8339, 0.5008, 0.545], ["Si", 0.9995, 0.8342, 0.5448], ["Si", 0.9991, 0.3323, 0.545], ["C", 0.1667, 0.5, 0.5313], ["C", 0.3333, 0.8333, 0.5313], ["C", 0.1667, 1.0, 0.5313], ["C", 0.3333, 0.3333, 0.5313], ["C", 0.5, 0.6667, 0.5313], ["C", 0.5, 0.1667, 0.5313], ["C", 0.6667, 0.5, 0.5313], ["C", 0.8333, 0.8333, 0.5313], ["C", 0.6667, 1.0, 0.5313], ["C", 0.8333, 0.3333, 0.5313], ["C", 0.0, 0.6667, 0.5313], ["C", 0.0, 0.1667, 0.5313], ["Si", 0.1667, 0.5, 0.4898], ["Si", 0.3333, 0.8333, 0.4898], ["Si", 0.1667, 1.0, 0.4898], ["Si", 0.3333, 0.3333, 0.4898], ["Si", 0.5, 0.6667, 0.4898], ["Si", 0.5, 0.1667, 0.4898], ["Si", 0.6667, 0.5, 0.4898], ["Si", 0.8333, 0.8333, 0.4898], ["Si", 0.6667, 1.0, 0.4898], ["Si", 0.8333, 0.3333, 0.4898], ["Si", 0.0, 0.6667, 0.4898], ["Si", 0.0, 0.1667, 0.4898], ["C", 0.1667, 0.6667, 0.476], ["C", 0.3333, 0.0, 0.476], ["C", 0.1667, 0.1667, 0.476], ["C", 0.3333, 0.5, 0.476], ["C", 0.5, 0.8333, 0.476], ["C", 0.5, 0.3333, 0.476], ["C", 0.6667, 0.6667, 0.476], ["C", 0.8333, 0.0, 0.476], ["C", 0.6667, 0.1667, 0.476], ["C", 0.8333, 0.5, 0.476], ["C", 0.0, 0.8333, 0.476], ["C", 0.0, 0.3333, 0.476], ["Si", 0.1667, 0.6667, 0.4346], ["Si", 0.3333, 0.0, 0.4346], ["Si", 0.1667, 0.1667, 0.4346], ["Si", 0.3333, 0.5, 0.4346], ["Si", 0.5, 0.8333, 0.4346], ["Si", 0.5, 0.3333, 0.4346], ["Si", 0.6667, 0.6667, 0.4346], ["Si", 0.8333, 0.0, 0.4346], ["Si", 0.6667, 0.1667, 0.4346], ["Si", 0.8333, 0.5, 0.4346], ["Si", 0.0, 0.8333, 0.4346], ["Si", 0.0, 0.3333, 0.4346], ["C", 1.0, 0.5, 0.421], ["C", 0.1667, 0.8333, 0.421], ["C", 0.0, 0.0, 0.421], ["C", 0.1667, 0.3333, 0.421], ["C", 0.3333, 0.6667, 0.421], ["C", 0.3333, 0.1667, 0.421], ["C", 0.5, 0.5, 0.421], ["C", 0.6667, 0.8333, 0.421], ["C", 0.5, 1.0, 0.421], ["C", 0.6667, 0.3333, 0.421], ["C", 0.8333, 0.6667, 0.421], ["C", 0.8333, 0.1667, 0.421], ["Si", 1.0, 0.5, 0.3795], ["Si", 0.1667, 0.8333, 0.3795], ["Si", 0.0, 0.0, 0.3795], ["Si", 0.1667, 0.3333, 0.3795], ["Si", 0.3333, 0.6667, 0.3795], ["Si", 0.3333, 0.1667, 0.3795], ["Si", 0.5, 0.5, 0.3795], ["Si", 0.6667, 0.8333, 0.3795], ["Si", 0.5, 1.0, 0.3795], ["Si", 0.6667, 0.3333, 0.3795], ["Si", 0.8333, 0.6667, 0.3795], ["Si", 0.8333, 0.1667, 0.3795], ["C", 0.1667, 0.6667, 0.3657], ["C", 0.3333, 0.0, 0.3657], ["C", 0.1667, 0.1667, 0.3657], ["C", 0.3333, 0.5, 0.3657], ["C", 0.5, 0.8333, 0.3657], ["C", 0.5, 0.3333, 0.3657], ["C", 0.6667, 0.6667, 0.3657], ["C", 0.8333, 0.0, 0.3657], ["C", 0.6667, 0.1667, 0.3657], ["C", 0.8333, 0.5, 0.3657], ["C", 0.0, 0.8333, 0.3657], ["C", 0.0, 0.3333, 0.3657], ["H", 0.1667, 0.6667, 0.3423], ["H", 0.3333, 0.0, 0.3423], ["H", 0.1667, 0.1667, 0.3423], ["H", 0.3333, 0.5, 0.3423], ["H", 0.5, 0.8333, 0.3423], ["H", 0.5, 0.3333, 0.3423], ["H", 0.6667, 0.6667, 0.3423], ["H", 0.8333, 0.0, 0.3423], ["H", 0.6667, 0.1667, 0.3423], ["H", 0.8333, 0.5, 0.3423], ["H", 0.0, 0.8333, 0.3423], ["H", 0.0, 0.3333, 0.3423], ["Si", 0.0041, 0.5039, 0.0], ["Si", 0.1683, 0.8327, 0.9985], ["Si", 0.998, 0.9951, 0.9992], ["Si", 0.1678, 0.3386, 0.9999], ["Si", 0.3352, 0.6665, 0.9987], ["Si", 0.3298, 0.1655, 0.9982], ["Si", 0.4998, 0.4947, 0.9992], ["Si", 0.6626, 0.8263, 0.9988], ["Si", 0.501, 0.0007, 0.9993], ["Si", 0.6731, 0.3349, 0.9999], ["Si", 0.834, 0.6659, 0.9983], ["Si", 0.8358, 0.1685, 0.001], ["C", 0.1706, 0.6686, 0.0138], ["C", 0.3336, 0.0012, 0.013], ["C", 0.1645, 0.1663, 0.0132], ["C", 0.3363, 0.5006, 0.014], ["C", 0.5006, 0.8333, 0.0137], ["C", 0.5006, 0.3296, 0.0132], ["C", 0.6658, 0.6631, 0.0133], ["C", 0.8312, 0.9965, 0.0132], ["C", 0.6681, 0.1671, 0.0144], ["C", 0.8355, 0.5018, 0.0141], ["C", 0.0005, 0.8319, 0.0138], ["C", 0.001, 0.3351, 0.0147], ["Si", 0.1676, 0.6673, 0.0546], ["Si", 0.3332, 0.0003, 0.0543], ["Si", 0.1663, 0.1664, 0.0544], ["Si", 0.3341, 0.5004, 0.0547], ["Si", 0.5, 0.8332, 0.0545], ["Si", 0.4999, 0.3324, 0.0544], ["Si", 0.6665, 0.666, 0.0544], ["Si", 0.8328, 0.9989, 0.0545], ["Si", 0.6667, 0.1668, 0.055], ["Si", 0.8337, 0.5006, 0.0547], ["Si", 0.0001, 0.8329, 0.0545], ["Si", 0.0003, 0.3338, 0.0551], ["C", 0.1667, 0.5, 0.0688], ["C", 0.3333, 0.8333, 0.0688], ["C", 0.1667, 1.0, 0.0688], ["C", 0.3333, 0.3333, 0.0688], ["C", 0.5, 0.6667, 0.0688], ["C", 0.5, 0.1667, 0.0688], ["C", 0.6667, 0.5, 0.0688], ["C", 0.8333, 0.8333, 0.0688], ["C", 0.6667, 1.0, 0.0688], ["C", 0.8333, 0.3333, 0.0688], ["C", 0.0, 0.6667, 0.0688], ["C", 0.0, 0.1667, 0.0688], ["Si", 0.1667, 0.5, 0.1103], ["Si", 0.3333, 0.8333, 0.1103], ["Si", 0.1667, 1.0, 0.1103], ["Si", 0.3333, 0.3333, 0.1103], ["Si", 0.5, 0.6667, 0.1103], ["Si", 0.5, 0.1667, 0.1103], ["Si", 0.6667, 0.5, 0.1103], ["Si", 0.8333, 0.8333, 0.1103], ["Si", 0.6667, 1.0, 0.1103], ["Si", 0.8333, 0.3333, 0.1103], ["Si", 0.0, 0.6667, 0.1103], ["Si", 0.0, 0.1667, 0.1103], ["C", 0.1667, 0.6667, 0.1241], ["C", 0.3333, 0.0, 0.1241], ["C", 0.1667, 0.1667, 0.1241], ["C", 0.3333, 0.5, 0.1241], ["C", 0.5, 0.8333, 0.1241], ["C", 0.5, 0.3333, 0.1241], ["C", 0.6667, 0.6667, 0.1241], ["C", 0.8333, 0.0, 0.1241], ["C", 0.6667, 0.1667, 0.1241], ["C", 0.8333, 0.5, 0.1241], ["C", 0.0, 0.8333, 0.1241], ["C", 0.0, 0.3333, 0.1241], ["Si", 0.1667, 0.6667, 0.1654], ["Si", 0.3333, 0.0, 0.1654], ["Si", 0.1667, 0.1667, 0.1654], ["Si", 0.3333, 0.5, 0.1654], ["Si", 0.5, 0.8333, 0.1654], ["Si", 0.5, 0.3333, 0.1654], ["Si", 0.6667, 0.6667, 0.1654], ["Si", 0.8333, 0.0, 0.1654], ["Si", 0.6667, 0.1667, 0.1654], ["Si", 0.8333, 0.5, 0.1654], ["Si", 0.0, 0.8333, 0.1654], ["Si", 0.0, 0.3333, 0.1654], ["C", 1.0, 0.5, 0.1791], ["C", 0.1667, 0.8333, 0.1791], ["C", 0.0, 0.0, 0.1791], ["C", 0.1667, 0.3333, 0.1791], ["C", 0.3333, 0.6667, 0.1791], ["C", 0.3333, 0.1667, 0.1791], ["C", 0.5, 0.5, 0.1791], ["C", 0.6667, 0.8333, 0.1791], ["C", 0.5, 1.0, 0.1791], ["C", 0.6667, 0.3333, 0.1791], ["C", 0.8333, 0.6667, 0.1791], ["C", 0.8333, 0.1667, 0.1791], ["Si", 1.0, 0.5, 0.2205], ["Si", 0.1667, 0.8333, 0.2205], ["Si", 0.0, 0.0, 0.2205], ["Si", 0.1667, 0.3333, 0.2205], ["Si", 0.3333, 0.6667, 0.2205], ["Si", 0.3333, 0.1667, 0.2205], ["Si", 0.5, 0.5, 0.2205], ["Si", 0.6667, 0.8333, 0.2205], ["Si", 0.5, 1.0, 0.2205], ["Si", 0.6667, 0.3333, 0.2205], ["Si", 0.8333, 0.6667, 0.2205], ["Si", 0.8333, 0.1667, 0.2205], ["C", 0.1667, 0.6667, 0.2343], ["C", 0.3333, 0.0, 0.2343], ["C", 0.1667, 0.1667, 0.2343], ["C", 0.3333, 0.5, 0.2343], ["C", 0.5, 0.8333, 0.2343], ["C", 0.5, 0.3333, 0.2343], ["C", 0.6667, 0.6667, 0.2343], ["C", 0.8333, 0.0, 0.2343], ["C", 0.6667, 0.1667, 0.2343], ["C", 0.8333, 0.5, 0.2343], ["C", 0.0, 0.8333, 0.2343], ["C", 0.0, 0.3333, 0.2343], ["H", 0.1667, 0.6667, 0.2578], ["H", 0.3333, 0.0, 0.2578], ["H", 0.1667, 0.1667, 0.2578], ["H", 0.3333, 0.5, 0.2578], ["H", 0.5, 0.8333, 0.2578], ["H", 0.5, 0.3333, 0.2578], ["H", 0.6667, 0.6667, 0.2578], ["H", 0.8333, 0.0, 0.2578], ["H", 0.6667, 0.1667, 0.2578], ["H", 0.8333, 0.5, 0.2578], ["H", 0.0, 0.8333, 0.2578], ["H", 0.0, 0.3333, 0.2578], ["O", 0.3216, 0.6752, 0.6377], ["Ge", 0.2784, 0.4254, 0.8715], ["O", 0.809, 0.1633, 0.6368], ["Dy", 0.8138, 0.0063, 0.6661], ["O", 0.4607, 0.3473, 0.7917], ["Dy", 0.2805, 0.857, 0.6679], ["O", 0.6923, 0.7867, 0.7999], ["O", 0.6142, 0.2637, 0.7498], ["O", 0.4152, 0.7965, 0.8426], ["O", 0.1877, 0.8012, 0.8737], ["O", 0.6256, 0.778, 0.6835], ["O", 0.714, 0.5909, 0.6834], ["Ge", 0.6155, 0.1434, 0.8791], ["O", 0.723, 0.9202, 0.8526], ["O", 0.1264, 0.807, 0.6349], ["O", 0.4273, 0.4987, 0.848], ["Ge", 0.7773, 0.9384, 0.7762], ["Dy", 0.1862, 0.15, 0.6666], ["O", 0.2626, 0.5738, 0.8865], ["O", 0.7055, 0.0858, 0.7012], ["O", 0.3461, 0.6631, 0.9636], ["Ge", 0.888, 0.6374, 0.767], ["O", 0.4759, 0.2193, 0.6955], ["O", 0.965, 0.3681, 0.7957], ["O", 0.1205, 0.4187, 0.7326], ["Ge", 0.7658, 0.5752, 0.892], ["O", 0.1198, 0.0202, 0.9064], ["O", 0.6406, 0.272, 0.8154], ["Dy", 0.5052, 0.348, 0.8442], ["O", 0.9234, 0.1716, 0.9112], ["O", 0.5125, 0.0079, 0.9643], ["O", 0.71, 0.5827, 0.7565], ["O", 0.6952, 0.3673, 0.6362], ["O", 0.2596, 0.3601, 0.6895], ["Dy", 0.181, 0.4867, 0.6639], ["O", 0.686, 0.3397, 0.9641], ["O", 0.1677, 0.3512, 0.9649], ["O", 0.4995, 0.4808, 0.9634], ["Ge", 0.6531, 0.6696, 0.6563], ["O", 0.6737, 0.0256, 0.7719], ["Dy", 0.3602, 0.0699, 0.7289], ["Ge", 0.5652, 0.8954, 0.8693], ["O", 0.8136, 0.676, 0.6342], ["O", 0.651, 0.8147, 0.9629], ["O", 0.8886, 0.5277, 0.9048], ["O", 0.0059, 0.4863, 0.6351], ["Ge", 0.144, 0.5074, 0.7987], ["O", 0.5913, 0.4907, 0.9059], ["Dy", 0.8276, 0.781, 0.8387], ["Ge", 0.2405, 0.6855, 0.8614], ["Dy", 0.6122, 0.435, 0.7173], ["O", 0.4324, 0.4709, 0.7354], ["O", 0.4013, 0.0454, 0.7791], ["Ge", 0.5315, 0.2319, 0.7847], ["O", 0.4619, 0.7352, 0.7605], ["O", 0.6533, 0.1889, 0.9162], ["O", 0.1665, 0.8341, 0.9634], ["Dy", 0.1675, 0.2018, 0.8055], ["O", 0.1179, 0.6372, 0.6871], ["O", 0.7895, 0.2454, 0.8613], ["O", 0.9956, 0.988, 0.9633], ["O", 0.3391, 0.1557, 0.6354], ["Dy", 0.9227, 0.126, 0.8666], ["O", 0.0062, 0.5071, 0.9651], ["O", 0.2113, 0.6815, 0.7836], ["O", 0.5068, 0.5273, 0.6367], ["O", 0.0127, 0.9954, 0.8417], ["Dy", 0.2063, 0.0105, 0.8666], ["O", 0.9908, 0.0895, 0.6954], ["Dy", 0.8624, 0.4344, 0.8306], ["O", 0.7756, 0.8754, 0.7403], ["O", 0.2149, 0.1884, 0.7442], ["Dy", 0.4446, 0.869, 0.7921], ["Dy", 0.4535, 0.6081, 0.9329], ["O", 0.9944, 0.0122, 0.6363], ["Dy", 0.1171, 0.1808, 0.9353], ["O", 0.2988, 0.3587, 0.9049], ["Dy", 0.8834, 0.3573, 0.9338], ["Dy", 0.5769, 0.8644, 0.7215], ["Dy", 0.8309, 0.281, 0.7355], ["Dy", 0.8944, 0.5621, 0.6644], ["O", 0.1843, 0.9755, 0.6968], ["O", 0.547, 0.8152, 0.9033], ["O", 0.033, 0.7887, 0.7488], ["Ge", 0.2468, 0.3559, 0.7278], ["O", 0.7911, 0.3804, 0.697], ["O", 0.8374, 0.1721, 0.9655], ["O", 0.4855, 0.9945, 0.6386], ["O", 0.1304, 0.2995, 0.8499], ["O", 0.4699, 0.1796, 0.8774], ["O", 0.6814, 0.8269, 0.633], ["Dy", 0.5101, 0.5714, 0.7783], ["Dy", 0.5121, 0.2965, 0.935], ["O", 0.2616, 0.4415, 0.7927], ["O", 0.3224, 0.1742, 0.9624], ["Dy", 0.0114, 0.9764, 0.7314], ["O", 0.9255, 0.5103, 0.7499], ["O", 0.7374, 0.5288, 0.8531], ["Dy", 0.671, 0.9977, 0.9386], ["O", 0.3042, 0.1594, 0.831], ["O", 0.8944, 0.644, 0.8054], ["O", 0.8362, 0.6724, 0.9633], ["O", 0.8542, 0.7634, 0.8882], ["Dy", 0.1567, 0.6582, 0.7349], ["O", 0.1178, 0.5582, 0.8361], ["Dy", 0.006, 0.8131, 0.9343], ["O", 0.9656, 0.0494, 0.7796], ["O", 0.1611, 0.3187, 0.6349], ["O", 0.3661, 0.8708, 0.7166], ["Dy", 0.631, 0.1941, 0.6675]]}, "structure_after_r2scan": {"lattice_angstrom": [[9.228, 5.328, 0.0], [-9.228, 5.328, 0.0], [0.0, 0.0, 45.669]], "sites_fractional": [["Si", 0.0039, 0.4975, 0.5992], ["Si", 0.1572, 0.8279, 0.5997], ["Si", 0.0001, 0.0033, 0.6008], ["Si", 0.1654, 0.3291, 0.5999], ["Si", 0.3335, 0.6715, 0.6012], ["Si", 0.3352, 0.1632, 0.601], ["Si", 0.4999, 0.5041, 0.6009], ["Si", 0.6681, 0.8333, 0.5981], ["Si", 0.4982, 0.0004, 0.6019], ["Si", 0.6727, 0.3427, 0.601], ["Si", 0.8314, 0.6719, 0.5982], ["Si", 0.8292, 0.1677, 0.601], ["C", 0.1668, 0.6665, 0.5859], ["C", 0.3303, 0.9951, 0.5869], ["C", 0.1689, 0.1657, 0.5864], ["C", 0.3319, 0.5017, 0.5875], ["C", 0.5008, 0.8355, 0.5871], ["C", 0.5009, 0.336, 0.5879], ["C", 0.6637, 0.6656, 0.5848], ["C", 0.8333, 0.003, 0.5864], ["C", 0.6637, 0.1693, 0.5874], ["C", 0.8384, 0.5056, 0.5863], ["C", 0.9974, 0.8367, 0.5857], ["C", 0.9982, 0.3293, 0.5861], ["Si", 0.1671, 0.6668, 0.545], ["Si", 0.333, 0.999, 0.5455], ["Si", 0.1671, 0.1662, 0.5453], ["Si", 0.3333, 0.5006, 0.5456], ["Si", 0.4997, 0.834, 0.5454], ["Si", 0.5002, 0.334, 0.5458], ["Si", 0.6659, 0.6661, 0.5443], ["Si", 0.8339, 0.0012, 0.5451], ["Si", 0.6658, 0.167, 0.5456], ["Si", 0.8346, 0.5011, 0.545], ["Si", 0.9999, 0.8345, 0.5448], ["Si", 0.9995, 0.3322, 0.545], ["C", 0.1667, 0.5, 0.5313], ["C", 0.3333, 0.8333, 0.5313], ["C", 0.1667, 1.0, 0.5313], ["C", 0.3333, 0.3333, 0.5313], ["C", 0.5, 0.6667, 0.5313], ["C", 0.5, 0.1667, 0.5313], ["C", 0.6667, 0.5, 0.5313], ["C", 0.8333, 0.8333, 0.5313], ["C", 0.6667, 1.0, 0.5313], ["C", 0.8333, 0.3333, 0.5313], ["C", 0.0, 0.6667, 0.5313], ["C", 0.0, 0.1667, 0.5313], ["Si", 0.1667, 0.5, 0.4898], ["Si", 0.3333, 0.8333, 0.4898], ["Si", 0.1667, 1.0, 0.4898], ["Si", 0.3333, 0.3333, 0.4898], ["Si", 0.5, 0.6667, 0.4898], ["Si", 0.5, 0.1667, 0.4898], ["Si", 0.6667, 0.5, 0.4898], ["Si", 0.8333, 0.8333, 0.4898], ["Si", 0.6667, 1.0, 0.4898], ["Si", 0.8333, 0.3333, 0.4898], ["Si", 0.0, 0.6667, 0.4898], ["Si", 0.0, 0.1667, 0.4898], ["C", 0.1667, 0.6667, 0.476], ["C", 0.3333, 0.0, 0.476], ["C", 0.1667, 0.1667, 0.476], ["C", 0.3333, 0.5, 0.476], ["C", 0.5, 0.8333, 0.476], ["C", 0.5, 0.3333, 0.476], ["C", 0.6667, 0.6667, 0.476], ["C", 0.8333, 0.0, 0.476], ["C", 0.6667, 0.1667, 0.476], ["C", 0.8333, 0.5, 0.476], ["C", 0.0, 0.8333, 0.476], ["C", 0.0, 0.3333, 0.476], ["Si", 0.1667, 0.6667, 0.4346], ["Si", 0.3333, 0.0, 0.4346], ["Si", 0.1667, 0.1667, 0.4346], ["Si", 0.3333, 0.5, 0.4346], ["Si", 0.5, 0.8333, 0.4346], ["Si", 0.5, 0.3333, 0.4346], ["Si", 0.6667, 0.6667, 0.4346], ["Si", 0.8333, 0.0, 0.4346], ["Si", 0.6667, 0.1667, 0.4346], ["Si", 0.8333, 0.5, 0.4346], ["Si", 0.0, 0.8333, 0.4346], ["Si", 0.0, 0.3333, 0.4346], ["C", 1.0, 0.5, 0.421], ["C", 0.1667, 0.8333, 0.421], ["C", 0.0, 0.0, 0.421], ["C", 0.1667, 0.3333, 0.421], ["C", 0.3333, 0.6667, 0.421], ["C", 0.3333, 0.1667, 0.421], ["C", 0.5, 0.5, 0.421], ["C", 0.6667, 0.8333, 0.421], ["C", 0.5, 1.0, 0.421], ["C", 0.6667, 0.3333, 0.421], ["C", 0.8333, 0.6667, 0.421], ["C", 0.8333, 0.1667, 0.421], ["Si", 1.0, 0.5, 0.3795], ["Si", 0.1667, 0.8333, 0.3795], ["Si", 0.0, 0.0, 0.3795], ["Si", 0.1667, 0.3333, 0.3795], ["Si", 0.3333, 0.6667, 0.3795], ["Si", 0.3333, 0.1667, 0.3795], ["Si", 0.5, 0.5, 0.3795], ["Si", 0.6667, 0.8333, 0.3795], ["Si", 0.5, 1.0, 0.3795], ["Si", 0.6667, 0.3333, 0.3795], ["Si", 0.8333, 0.6667, 0.3795], ["Si", 0.8333, 0.1667, 0.3795], ["C", 0.1667, 0.6667, 0.3657], ["C", 0.3333, 0.0, 0.3657], ["C", 0.1667, 0.1667, 0.3657], ["C", 0.3333, 0.5, 0.3657], ["C", 0.5, 0.8333, 0.3657], ["C", 0.5, 0.3333, 0.3657], ["C", 0.6667, 0.6667, 0.3657], ["C", 0.8333, 0.0, 0.3657], ["C", 0.6667, 0.1667, 0.3657], ["C", 0.8333, 0.5, 0.3657], ["C", 0.0, 0.8333, 0.3657], ["C", 0.0, 0.3333, 0.3657], ["H", 0.1667, 0.6667, 0.3423], ["H", 0.3333, 0.0, 0.3423], ["H", 0.1667, 0.1667, 0.3423], ["H", 0.3333, 0.5, 0.3423], ["H", 0.5, 0.8333, 0.3423], ["H", 0.5, 0.3333, 0.3423], ["H", 0.6667, 0.6667, 0.3423], ["H", 0.8333, 0.0, 0.3423], ["H", 0.6667, 0.1667, 0.3423], ["H", 0.8333, 0.5, 0.3423], ["H", 0.0, 0.8333, 0.3423], ["H", 0.0, 0.3333, 0.3423], ["Si", 0.0024, 0.5051, 0.9992], ["Si", 0.1703, 0.8364, 0.9992], ["Si", 0.9945, 0.9966, 0.9987], ["Si", 0.1647, 0.3363, 0.9974], ["Si", 0.3322, 0.6665, 0.9983], ["Si", 0.3342, 0.1676, 0.9988], ["Si", 0.501, 0.4978, 0.9987], ["Si", 0.6612, 0.8249, 0.9999], ["Si", 0.505, 0.0018, 0.9976], ["Si", 0.6709, 0.3354, 0.9992], ["Si", 0.8361, 0.6682, 0.9981], ["Si", 0.8337, 0.1678, 0.0012], ["C", 0.1669, 0.6669, 0.014], ["C", 0.3362, 0.0012, 0.013], ["C", 0.1637, 0.1657, 0.0122], ["C", 0.3313, 0.4977, 0.0131], ["C", 0.4967, 0.8316, 0.0134], ["C", 0.4998, 0.3312, 0.0135], ["C", 0.666, 0.6621, 0.0138], ["C", 0.8279, 0.9955, 0.0138], ["C", 0.6662, 0.166, 0.0142], ["C", 0.8335, 0.5003, 0.0138], ["C", 0.9997, 0.8329, 0.0138], ["C", 0.9999, 0.3344, 0.0138], ["Si", 0.1674, 0.6675, 0.0548], ["Si", 0.3349, 0.0009, 0.0544], ["Si", 0.1667, 0.1673, 0.0541], ["Si", 0.3332, 0.4999, 0.0543], ["Si", 0.4996, 0.8338, 0.0545], ["Si", 0.5005, 0.3334, 0.0546], ["Si", 0.6673, 0.6661, 0.0547], ["Si", 0.8327, 0.9993, 0.0549], ["Si", 0.6664, 0.1668, 0.0549], ["Si", 0.8339, 0.5008, 0.0547], ["Si", 0.0004, 0.8337, 0.0546], ["Si", 0.001, 0.3346, 0.0548], ["C", 0.1667, 0.5, 0.0688], ["C", 0.3333, 0.8333, 0.0688], ["C", 0.1667, 1.0, 0.0688], ["C", 0.3333, 0.3333, 0.0688], ["C", 0.5, 0.6667, 0.0688], ["C", 0.5, 0.1667, 0.0688], ["C", 0.6667, 0.5, 0.0688], ["C", 0.8333, 0.8333, 0.0688], ["C", 0.6667, 1.0, 0.0688], ["C", 0.8333, 0.3333, 0.0688], ["C", 0.0, 0.6667, 0.0688], ["C", 0.0, 0.1667, 0.0688], ["Si", 0.1667, 0.5, 0.1103], ["Si", 0.3333, 0.8333, 0.1103], ["Si", 0.1667, 1.0, 0.1103], ["Si", 0.3333, 0.3333, 0.1103], ["Si", 0.5, 0.6667, 0.1103], ["Si", 0.5, 0.1667, 0.1103], ["Si", 0.6667, 0.5, 0.1103], ["Si", 0.8333, 0.8333, 0.1103], ["Si", 0.6667, 1.0, 0.1103], ["Si", 0.8333, 0.3333, 0.1103], ["Si", 0.0, 0.6667, 0.1103], ["Si", 0.0, 0.1667, 0.1103], ["C", 0.1667, 0.6667, 0.1241], ["C", 0.3333, 0.0, 0.1241], ["C", 0.1667, 0.1667, 0.1241], ["C", 0.3333, 0.5, 0.1241], ["C", 0.5, 0.8333, 0.1241], ["C", 0.5, 0.3333, 0.1241], ["C", 0.6667, 0.6667, 0.1241], ["C", 0.8333, 0.0, 0.1241], ["C", 0.6667, 0.1667, 0.1241], ["C", 0.8333, 0.5, 0.1241], ["C", 0.0, 0.8333, 0.1241], ["C", 0.0, 0.3333, 0.1241], ["Si", 0.1667, 0.6667, 0.1654], ["Si", 0.3333, 0.0, 0.1654], ["Si", 0.1667, 0.1667, 0.1654], ["Si", 0.3333, 0.5, 0.1654], ["Si", 0.5, 0.8333, 0.1654], ["Si", 0.5, 0.3333, 0.1654], ["Si", 0.6667, 0.6667, 0.1654], ["Si", 0.8333, 0.0, 0.1654], ["Si", 0.6667, 0.1667, 0.1654], ["Si", 0.8333, 0.5, 0.1654], ["Si", 0.0, 0.8333, 0.1654], ["Si", 0.0, 0.3333, 0.1654], ["C", 1.0, 0.5, 0.1791], ["C", 0.1667, 0.8333, 0.1791], ["C", 0.0, 0.0, 0.1791], ["C", 0.1667, 0.3333, 0.1791], ["C", 0.3333, 0.6667, 0.1791], ["C", 0.3333, 0.1667, 0.1791], ["C", 0.5, 0.5, 0.1791], ["C", 0.6667, 0.8333, 0.1791], ["C", 0.5, 1.0, 0.1791], ["C", 0.6667, 0.3333, 0.1791], ["C", 0.8333, 0.6667, 0.1791], ["C", 0.8333, 0.1667, 0.1791], ["Si", 1.0, 0.5, 0.2205], ["Si", 0.1667, 0.8333, 0.2205], ["Si", 0.0, 0.0, 0.2205], ["Si", 0.1667, 0.3333, 0.2205], ["Si", 0.3333, 0.6667, 0.2205], ["Si", 0.3333, 0.1667, 0.2205], ["Si", 0.5, 0.5, 0.2205], ["Si", 0.6667, 0.8333, 0.2205], ["Si", 0.5, 1.0, 0.2205], ["Si", 0.6667, 0.3333, 0.2205], ["Si", 0.8333, 0.6667, 0.2205], ["Si", 0.8333, 0.1667, 0.2205], ["C", 0.1667, 0.6667, 0.2343], ["C", 0.3333, 0.0, 0.2343], ["C", 0.1667, 0.1667, 0.2343], ["C", 0.3333, 0.5, 0.2343], ["C", 0.5, 0.8333, 0.2343], ["C", 0.5, 0.3333, 0.2343], ["C", 0.6667, 0.6667, 0.2343], ["C", 0.8333, 0.0, 0.2343], ["C", 0.6667, 0.1667, 0.2343], ["C", 0.8333, 0.5, 0.2343], ["C", 0.0, 0.8333, 0.2343], ["C", 0.0, 0.3333, 0.2343], ["H", 0.1667, 0.6667, 0.2578], ["H", 0.3333, 0.0, 0.2578], ["H", 0.1667, 0.1667, 0.2578], ["H", 0.3333, 0.5, 0.2578], ["H", 0.5, 0.8333, 0.2578], ["H", 0.5, 0.3333, 0.2578], ["H", 0.6667, 0.6667, 0.2578], ["H", 0.8333, 0.0, 0.2578], ["H", 0.6667, 0.1667, 0.2578], ["H", 0.8333, 0.5, 0.2578], ["H", 0.0, 0.8333, 0.2578], ["H", 0.0, 0.3333, 0.2578], ["O", 0.3286, 0.6813, 0.6374], ["Ge", 0.2848, 0.3981, 0.8697], ["O", 0.8127, 0.1626, 0.637], ["Dy", 0.8217, 0.0067, 0.6659], ["O", 0.4678, 0.3374, 0.7887], ["Dy", 0.29, 0.8687, 0.6663], ["O", 0.7368, 0.7686, 0.8013], ["O", 0.6516, 0.2711, 0.7517], ["O", 0.4239, 0.7722, 0.8442], ["O", 0.172, 0.7562, 0.8708], ["O", 0.6489, 0.7813, 0.6854], ["O", 0.7206, 0.5856, 0.6827], ["Ge", 0.6477, 0.1101, 0.8778], ["O", 0.7359, 0.8709, 0.8569], ["O", 0.1264, 0.804, 0.6349], ["O", 0.4455, 0.4731, 0.8498], ["Ge", 0.8009, 0.9435, 0.7861], ["Dy", 0.189, 0.1542, 0.6669], ["O", 0.257, 0.5411, 0.8849], ["O", 0.7164, 0.0873, 0.7014], ["O", 0.327, 0.6563, 0.9632], ["Ge", 0.9024, 0.6448, 0.7671], ["O", 0.495, 0.2245, 0.6971], ["O", 0.98, 0.3663, 0.7863], ["O", 0.1495, 0.4452, 0.7326], ["Ge", 0.778, 0.5178, 0.8937], ["O", 0.1576, 0.9771, 0.9109], ["O", 0.6418, 0.2581, 0.8169], ["Dy", 0.526, 0.3187, 0.8523], ["O", 0.9482, 0.1312, 0.9098], ["O", 0.5257, 0.0139, 0.962], ["O", 0.7287, 0.5991, 0.7551], ["O", 0.7005, 0.3685, 0.6362], ["O", 0.2694, 0.366, 0.6896], ["Dy", 0.1919, 0.4954, 0.6635], ["O", 0.6757, 0.3311, 0.964], ["O", 0.1527, 0.3352, 0.9613], ["O", 0.4944, 0.4892, 0.9637], ["Ge", 0.6611, 0.6684, 0.6562], ["O", 0.6918, 0.0112, 0.7985], ["Dy", 0.3697, 0.0711, 0.7284], ["Ge", 0.5785, 0.8581, 0.8707], ["O", 0.8185, 0.6799, 0.6342], ["O", 0.641, 0.803, 0.9649], ["O", 0.923, 0.507, 0.9083], ["O", 0.0141, 0.4864, 0.6349], ["Ge", 0.1587, 0.5042, 0.7926], ["O", 0.6019, 0.3825, 0.9013], ["Dy", 0.8398, 0.7383, 0.8422], ["Ge", 0.241, 0.6535, 0.8587], ["Dy", 0.6375, 0.4393, 0.7181], ["O", 0.4567, 0.4847, 0.7349], ["O", 0.4183, 0.0458, 0.7774], ["Ge", 0.5491, 0.2307, 0.7843], ["O", 0.5043, 0.7582, 0.7643], ["O", 0.7023, 0.1645, 0.9144], ["O", 0.1734, 0.8383, 0.9645], ["Dy", 0.2183, 0.2176, 0.8029], ["O", 0.1297, 0.6477, 0.6859], ["O", 0.8117, 0.2189, 0.8583], ["O", 0.9768, 0.9909, 0.9635], ["O", 0.3376, 0.148, 0.6362], ["Dy", 0.9391, 0.0915, 0.8637], ["O", 0.0047, 0.5094, 0.9641], ["O", 0.2278, 0.683, 0.781], ["O", 0.5094, 0.5276, 0.6373], ["O", 0.0202, 0.9463, 0.8492], ["Dy", 0.2226, 0.9789, 0.8675], ["O", 0.9967, 0.09, 0.6967], ["Dy", 0.8731, 0.4009, 0.8257], ["O", 0.7967, 0.9397, 0.747], ["O", 0.2258, 0.2038, 0.745], ["Dy", 0.4566, 0.8727, 0.7955], ["Dy", 0.4198, 0.5815, 0.9331], ["O", 0.9989, 0.0129, 0.6367], ["Dy", 0.146, 0.1469, 0.9348], ["O", 0.2983, 0.3342, 0.9039], ["Dy", 0.9436, 0.3393, 0.9333], ["Dy", 0.5928, 0.8677, 0.7219], ["Dy", 0.8654, 0.3003, 0.7337], ["Dy", 0.9072, 0.5693, 0.663], ["O", 0.1956, 0.9813, 0.6972], ["O", 0.5474, 0.7869, 0.9059], ["O", 0.0473, 0.8064, 0.7513], ["Ge", 0.2705, 0.3751, 0.7278], ["O", 0.8108, 0.3848, 0.6953], ["O", 0.8353, 0.1684, 0.9657], ["O", 0.4931, 0.9989, 0.6384], ["O", 0.141, 0.2774, 0.847], ["O", 0.483, 0.114, 0.8773], ["O", 0.6801, 0.8251, 0.6338], ["Dy", 0.5354, 0.5779, 0.7791], ["Dy", 0.5177, 0.1934, 0.9347], ["O", 0.2866, 0.4489, 0.7911], ["O", 0.3352, 0.1698, 0.9629], ["Dy", 0.0208, 0.9946, 0.7355], ["O", 0.9364, 0.5281, 0.7448], ["O", 0.7704, 0.4959, 0.8542], ["Dy", 0.7245, 0.9821, 0.9369], ["O", 0.3198, 0.154, 0.8353], ["O", 0.9025, 0.6148, 0.8046], ["O", 0.8457, 0.6723, 0.9632], ["O", 0.8373, 0.7029, 0.8938], ["Dy", 0.1674, 0.6793, 0.7332], ["O", 0.1289, 0.5319, 0.8315], ["Dy", 0.0145, 0.7442, 0.9317], ["O", 0.9936, 0.0512, 0.7879], ["O", 0.1643, 0.3202, 0.6355], ["O", 0.3819, 0.8762, 0.7158], ["Dy", 0.6446, 0.197, 0.6673]]}, "definitions": "The barrier for holes is the channel's valence edge less the insulator's, and that for electrons is the insulator's conduction edge less the channel's. By our own rule, the glass's valence edge passes over one filled level for every 20 anions, which in oxides usually puts it 0.2 to 0.7 eV under the highest, and with nitrogen can put it further. Its conduction edge passes over up to as many empty levels that are spread over fewer than ten atoms.", "run_times": ["r²SCAN and HSE06 on the channel's crystal in our DFT code (8 atoms): 8 s on 16 vCPUs (Intel Xeon).", "melt, quench and vibrations of the glass with PET-MAD, 6 runs (106 atoms): 1,355 to 1,672 s each on 4 vCPUs (Intel Xeon).", "r²SCAN relaxation of the glass in our DFT code, 6 runs (106 atoms): 428 to 1,085 s each on 16 vCPUs (Intel Xeon).", "levels of the glass in our DFT code, once with HSE06 and twice with dielectric-dependent PBE0, 6 runs (106 atoms): 385 to 547 s each on 16 vCPUs (Intel Xeon).", "melt and quench of the insulator on the channel with PET-MAD, 10 runs (278 atoms): 793 to 1,710 s each on 16 vCPUs (AMD EPYC, Intel Xeon).", "r²SCAN relaxation of the stack in our DFT code, 10 runs (374 atoms): 296 to 803 s each on 16 vCPUs (Intel Xeon)."]}